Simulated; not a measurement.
{"material": "amorphous Al₇₅Ba₂₅ oxide", "family": "amorphous high-κ oxides", "design": {"base": "Al", "second": "Ba", "second_percent": 25, "third": null, "third_percent": 0, "fourth": null, "fourth_percent": 0, "nitrogen": 0}, "nominal_atomic_percent": {"Al": 31.58, "Ba": 10.53, "O": 57.89}, "method": "One cell of this glass, which learned potentials quenched from the melt and DFT then relaxed. One cell's values scatter about the glass's. Springs kept the hot anions from pairing. So fast a quench leaves more disorder than a real glass has, and the composition may really crystallise or unmix. VASP then calculated the cells in r²SCAN+rVV10 at one k-point, without spin. A cell counts as relaxed if no force is over 0.15 eV/Å. A learned potential proposes how the ions follow a strain or a field, and directions in which it slides are pinned. That can leave one cell's modulus a fifth too high. The moduli are Voigt's averages, an upper bound. Neighbours are counted within 1.32 times the cation's usual distance to its three nearest anions, and their means are over the cations. The mean bond length averages each kind of bond's median. The formation energy is from the elements' crystals and molecules, whose runs had their own cutoff and k-meshes, with no correction. The electrons' responses are plain r²SCAN's. The spectrum is of independent electrons on a finer mesh, with the empty bands raised by HSE06's shift. Tauc's line is fitted where α is 30,000 to 200,000 per cm, and no gap is given where it ends well below the cells' lowest transitions. The index is at 633 nm, from ε∞ in a finite field, with that spectrum's dispersion.", "check_against_measurements": {"summary": "Against measurements on dense films and bulk glasses of oxides and oxynitrides, this method's mean error, and its root-mean-square error in a change, were: density 1% low and 5% (45 cases); Young's modulus 18% low and 21% (29 cases); index 1% high and 3% (34 cases); dielectric constant κ 3% low and 37% (76 cases); Tauc gap 13% low and 23% (31 cases, and 1 with no value). Over amorphous materials of all sorts, they were 1% high and 2% for 50 bond lengths, and 1% high and 13% for 53 coordination numbers. No formation energy or thermal conductivity was compared.", "properties": {"density": {"bar": "met", "least_change_taken_as_resolved": "12%"}, "Young's modulus": {"bar": "missed, with an error in a change of 21% (23% among films), against a bar of 11% and 64% for predicting no change", "least_change_taken_as_resolved": "26%"}, "refractive index": {"bar": "missed, with an error in a change of 4.1% among films, against a bar of 3.5% and 19% for predicting no change", "least_change_taken_as_resolved": "7%"}, "dielectric constant κ": {"bar": "missed, with an error in a change of 37% (45% among films), against a bar of 15% and 90% for predicting no change", "least_change_taken_as_resolved": "57%"}, "Tauc gap": {"bar": "missed, with an error in a change of 23%, against a bar of 9% and 39% for predicting no change", "least_change_taken_as_resolved": "26%"}, "mean bond length": {"bar": "missed, with an error in a change of 2.7% among films, against a bar of 2% and 22% for predicting no change", "least_change_taken_as_resolved": "4%"}, "mean coordination number": {"bar": "missed, with an error in a change of 13% (15% among films), against a bar of 10% and 69% for predicting no change", "least_change_taken_as_resolved": "17%"}}}, "atoms_in_the_cell": {"Al": 32, "Ba": 11, "O": 59}, "density_g_per_cm3": 3.69, "youngs_modulus_gpa": 80.145, "mean_coordination": 5.023, "mean_bond_length_angstrom": 2.197, "formation_energy_ev_per_atom": -3.247, "static_dielectric_constant": 8.553, "refractive_index": 1.671, "tauc_gap_ev": 5.429, "bulk_modulus_gpa": 59.163, "shear_modulus_gpa": 31.448, "electronic_dielectric_constant": 2.738, "hse06_gap_between_levels_at_gamma_ev": 4.381, "failures": [], "structure_from_the_learned_potential": {"cubic_cell_side_angstrom": 11.431, "positions_angstrom": {"Al": [[7.668, 1.878, 5.649], [5.081, 3.641, 9.744], [5.644, 0.794, 9.375], [6.508, 8.374, 2.674], [3.547, 8.542, 5.057], [2.953, 5.017, 11.235], [5.931, 4.053, 6.937], [10.962, 6.582, 6.845], [3.524, 4.177, 5.308], [6.979, 2.581, 0.274], [4.279, 10.204, 2.407], [1.227, 3.17, 4.244], [11.09, 9.35, 11.131], [10.294, 3.499, 5.305], [6.656, 0.704, 2.716], [10.794, 5.445, 2.892], [8.89, 9.82, 1.958], [9.619, 4.46, 0.528], [1.854, 10.27, 7.313], [7.979, 11.208, 7.534], [2.141, 9.256, 0.358], [10.992, 4.276, 8.044], [10.142, 9.308, 8.155], [8.05, 10.289, 4.599], [4.206, 9.431, 9.666], [1.452, 2.087, 6.715], [4.1, 6.131, 2.948], [7.977, 4.855, 8.326], [1.459, 6.44, 4.608], [0.522, 6.436, 0.288], [9.911, 6.699, 9.603], [0.958, 3.519, 1.224]], "Ba": [[9.522, 1.62, 9.691], [6.76, 7.917, 6.964], [7.157, 4.809, 3.778], [9.811, 1.54, 2.572], [11.33, 9.278, 4.926], [4.47, 0.252, 5.782], [5.679, 6.813, 11.337], [7.203, 9.954, 10.882], [2.356, 0.99, 10.003], [4.069, 2.706, 2.027], [2.964, 6.809, 8.229]], "O": [[1.915, 4.766, 4.75], [0.79, 3.057, 8.038], [10.311, 5.922, 11.143], [8.4, 10.114, 6.266], [5.478, 9.247, 1.547], [0.139, 10.029, 7.506], [11.172, 5.979, 8.52], [1.674, 5.958, 10.581], [5.625, 8.447, 9.34], [9.499, 10.319, 3.552], [1.061, 10.319, 10.787], [4.438, 4.601, 3.866], [7.094, 8.928, 4.211], [4.39, 9.665, 4.064], [4.394, 7.714, 6.286], [2.704, 10.176, 1.697], [8.98, 10.505, 8.801], [0.162, 2.274, 5.474], [11.34, 6.776, 3.841], [6.449, 3.989, 8.674], [4.544, 2.126, 9.063], [7.324, 5.153, 6.652], [4.954, 0.426, 2.702], [3.374, 8.445, 10.873], [1.083, 7.025, 6.21], [9.868, 7.9, 7.065], [7.292, 0.533, 4.442], [5.73, 6.781, 2.793], [0.628, 8.148, 0.651], [11.032, 3.958, 3.787], [2.307, 9.685, 5.704], [8.332, 3.562, 11.271], [2.684, 2.558, 5.391], [10.812, 3.084, 0.609], [6.992, 2.316, 2.059], [8.266, 6.359, 9.164], [1.466, 2.575, 2.627], [7.996, 8.354, 1.662], [8.788, 2.891, 4.767], [8.49, 1.382, 7.092], [2.312, 3.379, 0.133], [9.263, 5.101, 2.139], [9.921, 10.214, 0.618], [2.086, 0.61, 7.309], [0.626, 5.262, 1.639], [9.406, 3.85, 8.567], [4.29, 4.596, 6.78], [4.675, 11.043, 10.244], [10.368, 8.42, 9.762], [2.921, 7.175, 3.912], [3.642, 5.598, 1.336], [7.772, 11.192, 1.815], [3.019, 9.664, 8.415], [6.133, 2.69, 5.84], [10.571, 4.866, 6.36], [4.118, 5.079, 9.921], [5.499, 3.426, 11.43], [6.287, 11.382, 7.955], [6.993, 1.243, 10.5]]}}, "structure_relaxed_by_dft": {"cubic_cell_side_angstrom": 11.43, "positions_angstrom": {"Al": [[7.664, 1.88, 5.648], [5.074, 3.643, 9.736], [5.651, 0.797, 9.368], [6.513, 8.371, 2.664], [3.547, 8.534, 5.054], [2.948, 5.017, 11.229], [5.925, 4.056, 6.934], [10.968, 6.566, 6.854], [3.526, 4.172, 5.305], [6.969, 2.587, 0.278], [4.28, 10.21, 2.411], [1.223, 3.168, 4.238], [11.085, 9.356, 11.128], [10.288, 3.487, 5.311], [6.652, 0.714, 2.718], [10.79, 5.441, 2.893], [8.892, 9.831, 1.953], [9.612, 4.462, 0.521], [1.862, 10.259, 7.308], [7.995, 11.207, 7.534], [2.138, 9.263, 0.361], [10.998, 4.262, 8.06], [10.146, 9.297, 8.163], [8.047, 10.294, 4.598], [4.211, 9.438, 9.665], [1.457, 2.081, 6.708], [4.098, 6.131, 2.947], [7.978, 4.849, 8.325], [1.457, 6.434, 4.611], [0.52, 6.439, 0.292], [9.909, 6.693, 9.603], [0.952, 3.51, 1.21]], "Ba": [[9.532, 1.62, 9.722], [6.768, 7.911, 6.983], [7.174, 4.827, 3.79], [9.806, 1.547, 2.563], [11.296, 9.263, 4.95], [4.464, 0.257, 5.778], [5.662, 6.815, 11.333], [7.209, 9.96, 10.879], [2.352, 1.008, 9.982], [4.064, 2.72, 2.037], [2.963, 6.82, 8.233]], "O": [[1.918, 4.76, 4.741], [0.8, 3.04, 8.042], [10.306, 5.926, 11.147], [8.415, 10.112, 6.262], [5.477, 9.252, 1.546], [0.152, 10.01, 7.524], [11.17, 5.97, 8.53], [1.673, 5.965, 10.58], [5.631, 8.451, 9.346], [9.496, 10.335, 3.548], [1.06, 10.328, 10.79], [4.445, 4.611, 3.869], [7.096, 8.928, 4.205], [4.383, 9.669, 4.068], [4.413, 7.717, 6.282], [2.705, 10.183, 1.698], [8.988, 10.498, 8.804], [0.164, 2.266, 5.474], [11.33, 6.77, 3.852], [6.443, 3.999, 8.673], [4.548, 2.124, 9.051], [7.328, 5.146, 6.648], [4.95, 0.432, 2.703], [3.367, 8.455, 10.865], [1.09, 7.006, 6.219], [9.878, 7.891, 7.07], [7.287, 0.535, 4.443], [5.728, 6.782, 2.772], [0.629, 8.154, 0.649], [11.026, 3.956, 3.792], [2.294, 9.657, 5.702], [8.316, 3.57, 11.272], [2.686, 2.551, 5.381], [10.806, 3.082, 0.581], [6.986, 2.325, 2.063], [8.263, 6.357, 9.162], [1.457, 2.574, 2.618], [8.001, 8.361, 1.654], [8.784, 2.882, 4.757], [8.493, 1.383, 7.088], [2.311, 3.377, 0.119], [9.263, 5.092, 2.137], [9.913, 10.229, 0.604], [2.091, 0.6, 7.293], [0.62, 5.252, 1.635], [9.407, 3.843, 8.581], [4.281, 4.596, 6.785], [4.677, 11.05, 10.24], [10.37, 8.412, 9.765], [2.922, 7.17, 3.912], [3.631, 5.595, 1.336], [7.765, 11.197, 1.811], [3.044, 9.674, 8.4], [6.126, 2.688, 5.84], [10.582, 4.849, 6.372], [4.118, 5.085, 9.92], [5.481, 3.417, 11.425], [6.301, 11.367, 7.962], [6.993, 1.248, 10.499]]}}, "run_times": ["melt and quench on the learned potential PET-MAD-S 1.6 (with VASP's single points, to correct its pressure), 6 runs (100 to 102 atoms): 6,919 to 9,547 s each on 4 vCPUs (AMD EPYC).", "r²SCAN+rVV10 relaxation in VASP, 6 runs (100 to 102 atoms): 376 to 1,545 s each on 16 vCPUs (AMD EPYC, Intel Xeon).", "r²SCAN response to a field in VASP, 4 runs (100 to 102 atoms): 933 to 1,976 s each on 16 vCPUs (AMD EPYC).", "r²SCAN+rVV10 force constants in VASP, 4 runs (100 to 102 atoms): 624 to 834 s each on 16 vCPUs (AMD EPYC).", "r²SCAN+rVV10 elastic constants in VASP, 6 runs (100 to 102 atoms): 773 to 2,609 s each on 16 vCPUs (AMD EPYC, Intel Xeon).", "HSE06 levels in VASP, 4 runs (100 to 102 atoms): 161 to 258 s each on 16 vCPUs (AMD EPYC, Intel Xeon).", "r²SCAN optical spectrum in VASP, 4 runs (100 to 102 atoms): 402 to 875 s each on 16 vCPUs (AMD EPYC, Intel Xeon)."]}